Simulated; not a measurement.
{"formula": "Li2ZnSnS4", "space_group": "Pc", "property": "Pockels effect", "method": {"name": "r²SCAN perturbation theory for χ⁽²⁾, the Raman tensors, the Born charges and the vibrations at Γ, in a clamped cell at 0 K and at low optical frequency", "program": "The DFT code, with our own scripts for combining those by Veithen, Gonze and Ghosez's formula", "known_error": "In our tests on ten bulk crystals with gaps over 1.5 eV in r²SCAN, a main entry was typically 16% from the measured one and 0.6 to 1.3 times it, but three or four times off against films of AlN and GaN, and other entries were rougher."}, "notes": ["r is in Voigt's notation, with x along a, y along b and z normal to both. Symmetry gives the entries that aren't listed, and all change sign in the inverted crystal.", "Each largest value is over all polarisations of the light and directions of the field. The field's sense, which isn't given, is the one that makes r positive, and its parts' signs follow that.", "A field E changes the refractive index n by −n³rE/2.", "The electrons' and the ions' parts are given for the six largest entries only.", "Where a cation has a lone pair, as Pb, Bi and Sn can, r²SCAN can greatly overstate the polar distortion, as it did in PbTiO₃ and Sn₂P₂S₆.", "The values leave out spin–orbit coupling.", "The remaining notes are on the crystal's structure and ground state.", "The gap in r²SCAN is typically 20 to 30% too narrow, by our tests."], "structure": {"cell": {"a": 6.393, "b": 6.734, "c": 10.211, "beta": 128.72}, "sites": [["Li", "2a", 0, 0.1633, 0], ["Li", "2a", 0.253, 0.3346, 0.7535], ["Zn", "2a", 0.7475, 0.3263, 0.2506], ["Sn", "2a", 0.4989, 0.1724, 0.5024], ["S", "2a", 0.116, 0.1799, 0.4964], ["S", "2a", 0.3832, 0.3271, 0.2529], ["S", "2a", 0.6262, 0.1657, 0.0087], ["S", "2a", 0.866, 0.3446, 0.7487]], "relaxed_in": "r²SCAN", "starting_structure": "a calculated one from the Materials Project"}, "values": {"largest_r_pm_per_V": 2.09, "largest_n3r_pm_per_V": 21.4, "largest_n3r_over_the_permittivity_along_the_field_pm_per_V": 2.79, "of_the_largest_r": {"light_polarised": "at θ = 83° from z and φ = 0° from x", "field": "along a", "electrons_part_pm_per_V": 2.29, "ions_part_pm_per_V": -0.21, "clamped_permittivity_along_the_field": 7.65, "vibrations_that_give_most": [{"frequency_cm-1": 141, "part_pm_per_V": 1.01, "kinetic_energy": "59% on S, 21% on Sn and 12% on Li"}, {"frequency_cm-1": 343, "part_pm_per_V": -0.96, "kinetic_energy": "55% on Li and 41% on S"}, {"frequency_cm-1": 339, "part_pm_per_V": -0.8, "kinetic_energy": "58% on S and 34% on Li"}]}, "r_pm_per_V": {"r11": 2.05, "r21": -1.08, "r62": -1.03, "r31": -0.93, "r53": -0.87, "r42": -0.43, "r51": 0.35, "r23": -0.32, "r13": 0.21, "r33": 0.05}, "electrons_parts_pm_per_V": {"r11": 2.23, "r21": -1.04, "r62": -1.04, "r31": -0.85, "r53": -0.81, "r42": -0.55}, "ions_parts_pm_per_V": {"r11": -0.19, "r21": -0.04, "r62": 0.01, "r31": -0.08, "r53": -0.07, "r42": 0.12}, "refractive_indices_for_light_polarised": {"along z": 2.122, "along b": 2.169, "along a": 2.172}}, "ground_state": {"method": "r²SCAN", "program": "dft", "energy_above_hull_meV_per_atom": 0, "magnetic_order": "none"}, "notes_on_the_results": {"notes": ["The electrons' response keeps r²SCAN's own gap, which is about 2.7 eV on its k-mesh, though a mesh can miss the band edges. The cell is clamped, as above its acoustic resonances, so the part that a piezoelectric strain adds is left out.", "The product n³r is largest for about the same light and field as r.", "The ratio of n³r to the clamped permittivity along the field is largest for about the same light and field as r."]}, "run_times": {"this_property": ["r²SCAN DFPT Raman tensors and χ⁽²⁾ with their ground state (16 atoms, 48 k-points, further k-points of its own for the field's response): 5.2 min on 16 vCPUs (Intel Xeon).", "r²SCAN DFPT Γ-point phonons, permittivity and Born charges with their ground state (16 atoms, 48 k-points, further k-points of its own for the field's response): 5 s on one H100 GPU.", "Together these used 83 vCPU-minutes and 5 s of an H100."]}}